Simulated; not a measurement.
{"formula": "La3SbS6", "space_group": "Cmc2_1", "property": "surface energy and band edges", "of": {"face": "(0 1 0)", "termination": "Sb, with 2 S at 1.17 Å, S at 1.33 Å and 3 La at 3.11 Å beneath it as cut"}, "method": {"name": "r²SCAN+rVV10 on a slab, with HSE06 for the band edges that are marked so", "program": "dft", "known_error": "In our tests on ten faces, ionisation energies were on average 0.4 eV off in HSE06 and 0.8 in r²SCAN, and up to 1.1 and 1.7 too low (MgO), and seven faces' affinities 0.3 and 0.4 eV off on average, and up to 0.9 and 1.2; the surface energy is untested."}, "notes": ["The band edges are the crystal's own, and leave out the face's states in the gap.", "The cut isn't flat, but goes round some atoms.", "The slab is bare and stoichiometric. A learned potential (PET-OMat) chose its cut and starting positions, from which r²SCAN+rVV10 relaxed it, with its middle held. A reconstruction may have been missed.", "The values leave out spin–orbit coupling.", "The remaining notes are on the crystal's structure and ground state.", "The gap in r²SCAN+rVV10 is typically 20 to 30% too narrow, by our tests."], "caution": "Some of these results are doubtful; see the notes after them.", "structure": {"cell": {"a": 11.065, "b": 13.846, "c": 7.078}, "sites": [["La", "4a", 0, 0.0998, 0], ["La", "8b", 0.186, 0.3979, 0.0814], ["Sb", "4a", 0, 0.326, 0.6091], ["S", "4a", 0, 0.2699, 0.2306], ["S", "4a", 0, 0.4849, 0.8358], ["S", "8b", 0.162, 0.2412, 0.7846], ["S", "8b", 0.1638, 0.024, 0.2892]], "relaxed_in": "r²SCAN+rVV10", "starting_structure": "a calculated one from the Alexandria database", "slab": {"atoms": 60, "thickness_A": 20.8, "surface_cell": {"a": 7.08, "b": 11.06, "gamma": 90.0}}}, "values": {"surface_energy_J_per_m2": 0.75, "ionisation_energy_eV": 5.55, "electron_affinity_eV": 4.03, "ionisation_energy_hse06_eV": 5.7, "electron_affinity_hse06_eV": 3.72, "gap_at_face_eV": 0.59, "empty_surface_states_below_conduction_bottom_eV": 0.93, "tensile_surface_stress_averaged_over_directions_N_per_m": -0.1, "outer_atoms_move_out_from_slab_middle_A": {"Sb": -1.34}}, "ground_state": {"method": "r²SCAN+rVV10", "program": "dft", "energy_above_hull_meV_per_atom": 49, "magnetic_order": "none"}, "notes_on_the_results": {"notes": ["Relaxing moves Sb atoms by up to 1.5 Å, so the values are of a face that has rearranged, and may no longer end as it was cut.", "The cut breaks 7.7 La–S (2.87 to 3.03 Å) and 5.1 Sb–S (2.72 to 2.79 Å) bonds per nm², besides 2.6 Sb–S (3.26 Å) contacts, for the two new faces together."]}, "run_times": {"this_property": ["The learned potential PET-OMat, first guess at the structure, which DFT may not use (20 atoms): 9 s on 4 vCPUs (AMD EPYC).", "The learned potential PET-OMat, screening and relaxations of candidate slabs, 5 runs (at most 128 atoms): from 61 s (1 face) to 10 min (13 faces) on 16 vCPUs (AMD EPYC), summing to 20 min.", "r²SCAN+rVV10 single point, 15 runs: from 11 s (20 atoms, 60 k-points) to 7.6 min (100 atoms, 25 k-points, cell with vacuum) on 16 vCPUs (AMD EPYC), summing to 25 min.", "r²SCAN+rVV10 single point, 4 runs (20 atoms): from 18 s (3×3×3 k-mesh) to 38 s (28 k-points) on 4 vCPUs (AMD EPYC), summing to 2.0 min.", "r²SCAN+rVV10 single point (200 atoms, 15 k-points, cell with vacuum): 22 min on 32 vCPUs (Intel Xeon).", "r²SCAN+rVV10 relaxation in a fixed cell, 4 runs (cell with vacuum): from 27 s (40 atoms, 6 k-points, 6 steps) to 3.8 min (60 atoms, 8 k-points, 7 steps) on 16 vCPUs (AMD EPYC), summing to 6.0 min.", "r²SCAN+rVV10 single point with band energies (60 atoms, 12 k-points, bands at 14 k-points, cell with vacuum): 96 s on 16 vCPUs (AMD EPYC).", "r²SCAN+rVV10 single point with band energies, 2 runs (20 atoms, bands at 1 k-point): 15 s (16 k-points) and 19 s (3×3×3 k-mesh) on 4 vCPUs (AMD EPYC).", "HSE06 single point with band energies (20 atoms, 16 k-points, bands at 4 k-points): 1.9 min on 16 vCPUs (Intel Xeon).", "HSE06 single point (40 atoms, 6 k-points, cell with vacuum): 2.2 min on 16 vCPUs (AMD EPYC).", "Together these used 27 vCPU-hours.", "These runs were for 7 cuts of its faces together."]}}